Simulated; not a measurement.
{"formula": "TaRu3", "space_group": "Pnma", "property": "Mössbauer parameters", "of": {"nucleus": "99Ru"}, "method": {"name": "r²SCAN", "program": "dft", "known_error": "In our tests its isomer shifts missed 11 measured ones by 0.06 mm/s on average, of a range of 1.9."}, "notes": ["The parameters are for atoms at rest. Velocities are for the γ ray of 89.4 keV. The coupling is eQVzz, for the excited level's tabulated quadrupole moment Q of +231 mb (Stone, IAEA, INDC(NDS)-0833, 2021). A site's number counts its element's sites in the structure's order.", "The isomer shift is against Ru metal, from the density at the nucleus by a straight line that is fitted to the measured shifts of 11 sites. Four of those are complex ions, which we calculated in salts of our own choice. We haven't compared this nucleus's calculated couplings with measured ones.", "Spin–orbit coupling is left out, which can move the gradients at and beside Ta. In our tests it moved some heavy elements' by next to nothing, and Bi's in Bi₂Se₃ by over half.", "Where the asymmetry is near 1, the signs and Vzz's axis say little."], "caution": "The crystal's structure or ground state is in some doubt; see the notes after the results.", "values": {"sites": {"Ru1": {"isomer_shift_mm_per_s": 0.07, "quadrupole_coupling_mm_per_s": -0.27, "Vzz_1e21_V_per_m2": -3.45, "asymmetry": 0.82, "Vzz_axis": "at 76° to its shortest bond (to Ru)"}, "Ru2": {"isomer_shift_mm_per_s": -0.01, "quadrupole_coupling_mm_per_s": -0.29, "Vzz_1e21_V_per_m2": -3.81, "asymmetry": 0.59, "Vzz_axis": "at 46° to its shortest bond (to Ru)"}}, "mean_isomer_shift_mm_per_s": 0.02}, "structure": {"cell": {"a": 4.839, "b": 8.797, "c": 5.477}, "sites": [["Ta", "4c", 0.0826, 0.25, 0.108], ["Ru", "4c", 0.087, 0.25, 0.6128], ["Ru", "8d", 0.2336, 0.5064, 0.3678]], "relaxed_in": "r²SCAN", "starting_structure": "a calculated one from the Alexandria database"}, "ground_state": {"method": "r²SCAN", "program": "dft", "energy_above_hull_meV_per_atom": 108, "magnetic_order": "none"}, "notes_on_the_results": {"notes": ["By Löwdin's projections, Ru1's d orbitals hold 7.26 electrons, and dxy + dx²−y² − (dxz + dyz)/2 − dz² is −0.15, with z along the axis of Vzz; Ru2's d orbitals hold 7.25 electrons, and dxy + dx²−y² − (dxz + dyz)/2 − dz² is −0.06, with z along the axis of Vzz. These counts move charge from anions to cations, so they compare only between sites with like neighbours, and to about 0.03 electron. A positive imbalance makes Vzz more positive, but uneven p orbitals, which aren't counted, often outweigh it.", "The remaining notes are on the crystal's structure and ground state.", "Another structure of this formula, one from the Materials Project in space group Pm-3m, lies 43 meV per atom below the crystal."]}, "run_times": {"this_property": ["r²SCAN single point with electric field gradients, 2 runs (16 atoms): 10 s (392 k-points) and 29 s (792 k-points) on 16 vCPUs.", "r²SCAN single point (16 atoms, 392 k-points): 18 s on 16 vCPUs (AMD EPYC).", "Together these used 15 vCPU-minutes."]}}